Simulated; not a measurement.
{"formula": "BaCuScSe3", "space_group": "Cmcm", "property": "core-level binding energy in X-ray photoemission", "of": {"line": "Se 3d5/2"}, "method": {"name": "HSE06 without the valence electrons' spin–orbit coupling, with a core electron taken out of one atom in a supercell of 36 atoms, and the valence electrons relaxed (ΔSCF)", "program": "dft", "known_error": "In our tests without moments, this calculation in HSE06 put 15 measured lines of elements past Ti too low by 0.4 to 2.8 eV, so only differences between one element's crystals should be set against measurements."}, "notes": ["The hole leaves the supercell charged. The DFT code adds 0.28 eV for its periodic images, with the electrons' permittivity of 6.7 to 8.4 that it gives in r²SCAN.", "Counted from the valence band's top, an energy tells as much of that top as of the atom's charge, and a spectrum that is counted from the Fermi level would lie higher.", "The sites of Se are numbered as the structure lists them, and a value without a site is the mean over its atoms.", "The energies are the calculation's own, with no measured line to set their scale. In the supercell, the DFT code's search for a lower state of the electrons was off. Satellites, vibrations and surfaces are left out.", "The remaining notes are on the crystal's structure and ground state.", "r²SCAN puts Cu's and Ag's filled d levels too high, so such a compound's gap is typically 0.6 to 1.1 eV too narrow, and can close."], "values": {"binding_energy_from_the_valence_band_top_eV": 52.8, "binding_energy_from_the_valence_band_top_by_site_eV": {"Se1": 52.95, "Se2": 52.72}, "counted_from": "the valence band's top"}, "structure": {"cell": {"a": 4.061, "b": 13.928, "c": 10.247}, "sites": [["Ba", "4c", 0, 0.2525, 0.25], ["Cu", "4c", 0, 0.5329, 0.25], ["Sc", "4a", 0, 0, 0], ["Se", "4c", 0, 0.9345, 0.25], ["Se", "8f", 0, 0.3709, 0.5532]], "relaxed_in": "r²SCAN", "starting_structure": "a calculated one, made by putting other elements into a structure from the Materials Project or the Crystallography Open Database and relaxing it with the learned potential PET-OMat"}, "ground_state": {"method": "r²SCAN", "program": "dft", "energy_above_hull_meV_per_atom": 0, "magnetic_order": "none"}, "notes_on_the_results": {"notes": ["The same calculation in plain r²SCAN gives a mean of 54.19 eV. Part of that difference is the core's own, and alike in all of the element's crystals."]}, "run_times": {"this_property": ["HSE06 single point (12 atoms, 24 k-points): 20 s on 16 vCPUs (Intel Xeon).", "r²SCAN DFPT permittivity and Born charges with their ground state (12 atoms, 120 k-points, further k-points of its own for the field's response): 53 s on 16 vCPUs (AMD EPYC).", "pydefect, image-charge correction: 3 s on 4 vCPUs (AMD EPYC).", "HSE06 ΔSCF core-level binding energy from a ground state and a spin-polarised core-hole run, 2 runs (36 atoms, 8 k-points): 13 to 15 min each on 32 vCPUs (AMD EPYC).", "r²SCAN single point (12 atoms, 24 k-points): 7 s on 4 vCPUs (Intel Xeon).", "r²SCAN ΔSCF core-level binding energy from a ground state and a spin-polarised core-hole run, 2 runs (36 atoms, 8 k-points): 92 to 95 s each on 16 vCPUs (AMD EPYC).", "Together these used 16 vCPU-hours."]}}